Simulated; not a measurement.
{"defect": "interstitial H", "place": "5.3 Å into the amorphous La₂O₃ from interface 2, amorphous La₂O₃ over amorphous HfO₂", "stack": "amorphous La₂O₃ on amorphous HfO₂", "series": ["interstitial H in a stack of amorphous La₂O₃ on amorphous HfO₂, by its depth at interface 1, amorphous La₂O₃ under amorphous HfO₂"], "model": "The clean cell has 210 atoms and is 11.0 × 11.0 Å in the plane. It repeats 13 Å of amorphous La₂O₃ and 12 Å of amorphous HfO₂, with no vacuum. The periodic stack has 13 Å of amorphous La₂O₃ and 12 Å of amorphous HfO₂, with two abrupt interfaces and no hydrogen. Both glasses were melted and quenched together, with walls to keep their cations from mixing, on the learned potential NEP89, and then annealed on the learned potential PET-MAD, while a restraint kept the layers from polarising along the normal. This one was chosen from 8 that r²SCAN relaxed, by their energies, gaps, built-in fields and odd coordinations. r²SCAN aged it by keeping whichever of 280 local disturbances lowered it, and relaxed its atoms and its period at a fixed area. It is one model of many possible local structures.", "method": "Plane-wave PAW DFT in our DFT code, with waves that fade out about a cutoff of 510 eV and end at 561, the one k-point (¼, ¼, ¼) and 0.01 eV of Gaussian smearing. The meta-GGA r²SCAN and the screened hybrid HSE06 each relaxed all the atoms, at a fixed lattice. The learned potential PET-MAD, which knows no charge, relaxed 68 starts near this site and proposed 32 forms. Rough neutral single points, and then the relaxed states' orbitals, suggested which charges could be stable with the Fermi level between about -0.3 and 5.0 eV on HSE06's scale below. No charge past ±4 was tried, nor past ±2 in a cell that differs from the clean one only by an O atom or an added H. r²SCAN relaxed the likeliest forms, and some that were built by rule, with the charge +1, 0 or −1. In each charge that it held, it also relaxed any new form among the lowest two that another learned potential found from those forms and 32 or more distortions. That search had two rounds, whose starts and forms are counted together, repeats included. The second had more and other distortions, and handed up to twice as many forms to r²SCAN. HSE06 relaxed the lowest of them and further starts, with the charge +1, 0 or −1. Each charge's lowest state was then solved again, in every functional, with a free spin and a search for lower electronic states. A charge counts only if it stays at the defect. Its periodic images are removed by this study's own solution of Komsa and Pasquarello's model, with a Gaussian charge and a fitted dipole between layers of calculated permittivity, lined up at the far atoms. As a check, HSE06 relaxed each state again in a cell of twice the area, without that search. A layer's band edges are calculated apart, in the same functional on a k-mesh, and lined up by the potential at its inner atoms. They are the bulk material's, and lack a thin layer's confinement, though a monolayer's are those of the lone sheet. A crystal's have r²SCAN's shift from spin–orbit coupling, which nothing else has, and a glass's lie in the tails of its bands. No energy has vibrations or temperature.", "known_errors": "Against 10 measured levels of dangling bonds at Si and SiC under SiO₂, HSE06 was 0.58 eV off on average (28% of the gap). That failed our check, as it did no better between like cases than predicting no change. On Si its +1/0 levels were on average 0.31 eV too low (28%), and its 0/−1 levels 0.13 eV too high (12%). On SiC those of a C adatom over a second-layer C, which may not be the measured centre, were 2.01 eV too high (62%). Against 46 measured levels of main-group defects in bulk crystals, placed in the middle of such stacks' channels, HSE06 gave a value for 43, and was 0.13 eV off on average (7% of the gap). That missed our marks, but beat predicting no change between like cases. Against 24 measured levels of transition metals placed likewise, HSE06 was 0.18 eV off on average (13% of the gap). That passed our check. Against 9 measured levels in insulators, which are less surely assigned, HSE06 gave a value for 7, and was 0.54 eV off on average (8% of the insulator's calculated gap), mostly too low. That missed our marks, but beat predicting no change between like cases. Against 36 measured valence offsets at insulators, HSE06 was 0.73 eV off on average (36% of their size), mostly too low. That missed our marks, but beat predicting no change between like cases. HSE06's isotropic hyperfine couplings were a median of 22% from 9 measured ones. That missed our marks, but beat predicting no change between like cases. A 4×4 k-mesh moved r²SCAN's formation energies of seven defects by up to 0.03 eV (about 1%) in a stack on Si that is 12 Å wide, and a Si vacancy's by 0.18 eV (about 5%) in one of 11 Å. The search for forms had one round unless the method says two, and it can miss a lower one, above all in a glass. After one round, a harder search put some charge over 0.1 eV lower in r²SCAN in 18 of 70 random defects, by 0.55 eV on average (19% of those formation energies) and up to 1.3. After two, a third round did so in 8 of 50 others, by 0.47 eV on average (23% of those formation energies) and up to 1.0. A state with fewer than two unpaired electrons had our DFT code's light search for lower electronic states, and its standard one lowered none of 180 such states. In 139 defects, VASP's r²SCAN levels on the same structures differed by 0.02 eV on average (0.8% of the first layer's HSE06 gap).", "notes": ["In HSE06 these atoms have left their sites in the clean stack, by up to 1.6 Å: in charge 0 and −1, O51. The energies and levels of such a charge include that rearrangement.", "In charge 0 the atoms ended in different forms in HSE06 and r²SCAN, so part of their difference is one of structure.", "In HSE06's charge 0 and −1 the stack has rebonded well beyond the defect, and an atom over 5 Å away has moved by over 1 Å. Its energy and levels include that rearrangement.", "In HSE06's charge 0 the H is no atom or hydride, but still a proton on an anion, and each electron beyond charge +1 lies on the stack's own atoms beside it.", "In the cell of twice the area, the stack rearranged far from the defect in charge 0 and −1, so that gives no check."], "conventions": "Edges, levels and orbitals count from each functional's own valence edge of amorphous La₂O₃, where that layer comes nearest to the defect. A formation energy has the Fermi level there, and exchanges atoms with H₂ molecules. Atoms keep their numbers in the clean stack. The near atoms' places count from the defect's centre, with z across the layers. Each is at its periodic image nearest that, so a bond may cross the cell's edge. An IAO charge is an atom's charge in our DFT code's intrinsic atomic orbitals. A distortion includes any shift of whole layers against each other, which so small a cell can exaggerate.", "band_edges_eV": {"HSE06": {"amorphous La₂O₃": {"valence": 0.0, "conduction": 4.72}, "amorphous HfO₂": {"valence": -0.71, "conduction": 4.84}}, "HISS": {"amorphous La₂O₃": {"valence": 0.0, "conduction": 5.35}, "amorphous HfO₂": {"valence": -0.86, "conduction": 5.49}}, "TASK": {"amorphous La₂O₃": {"valence": 0.0, "conduction": 4.85}, "amorphous HfO₂": {"valence": -0.72, "conduction": 4.6}}, "r²SCAN": {"amorphous La₂O₃": {"valence": 0.0, "conduction": 3.73}, "amorphous HfO₂": {"valence": -0.6, "conduction": 3.84}}}, "lowest held charges as the Fermi level rises through the gap of amorphous La₂O₃": {"HSE06": ["+1", "−1"], "HISS": ["+1", "−1"], "TASK": ["+1", "−1"], "r²SCAN": ["+1", "−1"]}, "charge_transition_levels": [{"charges": "+1/0", "eV": {"HSE06": 3.97, "HISS": 4.44, "TASK": 4.18, "r²SCAN": 3.53}, "against amorphous La₂O₃": {"in the gap": ["HSE06", "HISS", "TASK", "r²SCAN"]}, "in_HSE06": {"both_charges_can_be_the_lowest": false, "note": "The two charges differ in their bonds, so the distortion and any relaxation energy include that rebonding, which may have a barrier.", "from the edges of amorphous La₂O₃, eV": {"over_valence": 3.97, "under_conduction": 0.75}, "from the edges of amorphous HfO₂, eV": {"over_valence": 4.68, "under_conduction": 0.87}, "at the fixed atoms of charge 0": {"vertical_level_eV": 2.51, "relaxation_energy_eV": 1.46}}}, {"charges": "+1/−1", "eV": {"HSE06": 2.95, "HISS": 3.41, "TASK": 2.5, "r²SCAN": 2.24}, "against amorphous La₂O₃": {"in the gap": ["HSE06", "HISS", "TASK", "r²SCAN"]}, "in_HSE06": {"both_charges_can_be_the_lowest": true, "note": "The two charges differ in their bonds, so the distortion and any relaxation energy include that rebonding, which may have a barrier.", "from the edges of amorphous La₂O₃, eV": {"over_valence": 2.95, "under_conduction": 1.77}, "from the edges of amorphous HfO₂, eV": {"over_valence": 3.66, "under_conduction": 1.89}}}, {"charges": "0/−1", "eV": {"HSE06": 1.93, "HISS": 2.39, "TASK": 0.81, "r²SCAN": 0.95}, "against amorphous La₂O₃": {"in the gap": ["HSE06", "HISS", "TASK", "r²SCAN"]}, "in_HSE06": {"both_charges_can_be_the_lowest": false, "note": "The two charges differ in their bonds, so the distortion and any relaxation energy include that rebonding, which may have a barrier.", "from the edges of amorphous La₂O₃, eV": {"over_valence": 1.93, "under_conduction": 2.8}, "from the edges of amorphous HfO₂, eV": {"over_valence": 2.64, "under_conduction": 2.92}, "at the fixed atoms of charge 0": {"vertical_level_eV": 4.78, "relaxation_energy_eV": 2.86}, "at the fixed atoms of charge −1": {"vertical_level_eV": -0.3, "relaxation_energy_eV": 2.23}}}], "U = E(q+1) + E(q−1) − 2E(q), in eV, by q": {"0": {"HSE06": -2.05, "HISS": -2.05, "TASK": -3.37, "r²SCAN": -2.58}}, "charge_states": [{"charge": "+1", "formation_energy_eV": {"HSE06": -3.1, "HISS": -3.69, "r²SCAN": -2.36}, "in_HSE06": {"net_spin_moment_mu_B": 0, "atoms": [{"atom": "H211", "bonds_angstrom": {"O66": 0.973, "La18": 2.649}, "bond_angles_degrees": [106.6], "iao_charge": 0.35}], "new_bonds_angstrom": {"La18–H211": 2.65, "O66–H211": 0.97}, "largest_move_of_a_host_atom_angstrom": {"within 5 Å": 0.47, "beyond": 0.21}, "included_correction_for_periodic_images_eV": 0.04, "near_atoms_angstrom": {"H211": [0.34, 0.08, 0.1], "O66": [0.69, -0.28, -0.74], "O51": [-0.78, 0.4, 1.74], "La18": [-0.56, -1.99, 1.49], "La36": [-1.57, -0.13, -2.11], "O44": [-2.12, -1.71, -0.33], "La7": [1.59, 2.38, -1.32], "La2": [0.53, 2.32, 2.12], "O68": [2.4, 1.97, 0.88], "O79": [-0.21, 3.35, -0.03], "La1": [1.67, -2.23, -1.87], "O168": [-0.03, 1.68, -3.01], "La23": [-3.33, 0.51, 0.92], "O181": [1.25, -3.24, 0.54], "La8": [3.87, 0.19, 0.39], "O184": [-0.16, -1.35, -3.66], "O38": [-2.94, -1.13, 2.55]}}, "change of HSE06's formation energy in a cell of twice the area, eV": -0.01, "higher_forms_without_the_electronic_search": {"HSE06": [{"eV_higher": 0.22, "net_spin_moment_mu_B": 0, "new_bonds_angstrom": {"La2–O64": 2.6, "La2–H211": 2.59, "La26–O64": 2.52, "La29–O75": 2.86, "O79–H211": 0.98}, "broken_bonds_angstrom": {"La28–O64": 4.45, "La35–O64": 3.78}}], "r²SCAN": [{"eV_higher": 0.14, "net_spin_moment_mu_B": 0, "new_bonds_angstrom": {"La2–O64": 2.62, "La2–H211": 2.62, "La26–O64": 2.53, "La29–O75": 2.82, "O79–H211": 0.98}, "broken_bonds_angstrom": {"La28–O64": 4.43, "La35–O64": 3.75}}, {"eV_higher": 0.19, "net_spin_moment_mu_B": 0, "new_bonds_angstrom": {"La2–O64": 2.55, "La2–H211": 2.49, "La26–O64": 2.55, "La29–O75": 2.76, "O51–H211": 0.99}, "broken_bonds_angstrom": {"La23–O44": 3.19, "La28–O64": 4.42, "La35–O64": 3.74}}, {"eV_higher": 0.22, "net_spin_moment_mu_B": 0, "new_bonds_angstrom": {"La23–O204": 2.98, "La23–H211": 2.56, "O74–H211": 0.98}}, {"eV_higher": 0.5, "net_spin_moment_mu_B": 0, "new_bonds_angstrom": {"La23–O204": 3.09, "La23–H211": 2.49, "O51–H211": 0.99}}]}}, {"charge": "0", "formation_energy_eV": {"HSE06": 0.87, "HISS": 0.75, "r²SCAN": 1.17}, "in_HSE06": {"net_spin_moment_mu_B": 1, "atoms": [{"atom": "H211", "bonds_angstrom": {"O66": 0.972, "La36": 2.777}, "bond_angles_degrees": [81.4], "iao_charge": 0.32}, {"atom": "La3", "bonds_angstrom": {"O37": 2.375, "O156": 2.407, "O49": 2.408, "O166": 2.571, "O56": 2.584, "O67": 2.608, "O81": 2.813}, "iao_charge": 1.1, "iao_charge_in_the_clean_stack": 1.1}, {"atom": "O38", "bonds_angstrom": {"La29": 2.387, "La23": 2.426, "La18": 2.512, "La13": 2.609}, "bond_angles_degrees": [86.9, 91.1, 101.7, 104.1, 128.1, 148.7], "iao_charge": -0.73, "iao_charge_in_the_clean_stack": -0.69}, {"atom": "La6", "bonds_angstrom": {"O44": 2.409, "O207": 2.418, "O76": 2.425, "O57": 2.447, "O41": 2.476, "O83": 2.554}, "iao_charge": 1.11, "iao_charge_in_the_clean_stack": 1.12}, {"atom": "O46", "bonds_angstrom": {"La12": 2.2, "La36": 2.277, "La25": 2.37, "La33": 2.953}, "bond_angles_degrees": [90.8, 94.2, 97.8, 110.5, 111.3, 136.1], "iao_charge": -0.64, "iao_charge_in_the_clean_stack": -0.71}, {"atom": "La7", "bonds_angstrom": {"O70": 2.25, "O197": 2.325, "O68": 2.339, "O168": 2.424, "O79": 2.557}, "iao_charge": 1.01, "iao_charge_in_the_clean_stack": 1.03}, {"atom": "O66", "bonds_angstrom": {"H211": 0.972, "La1": 2.4, "La18": 2.736}, "bond_angles_degrees": [87.7, 107.6, 161.7], "iao_charge": -0.79, "iao_charge_in_the_clean_stack": -0.73}, {"atom": "La10", "bonds_angstrom": {"O193": 2.339, "O204": 2.353, "O77": 2.44, "O86": 2.526, "O49": 2.54, "O39": 2.556}, "iao_charge": 1.04, "iao_charge_in_the_clean_stack": 1.05}], "new_bonds_angstrom": {"La3–O81": 2.81, "La5–O207": 2.98, "La12–O180": 3.02, "La14–O207": 2.99, "La15–O51": 2.46, "La21–O56": 2.73, "La23–O204": 3.1, "La25–O44": 2.41, "La26–O47": 2.6, "La27–O41": 2.44, "La33–O46": 2.95, "La35–O80": 2.86, "La36–H211": 2.78, "O66–H211": 0.97}, "broken_bonds_angstrom": {"La3–O38": 3.52, "La6–O46": 3.93, "La7–O66": 3.5, "La10–O38": 3.36, "La13–O41": 4.07, "La14–O47": 4.0, "La18–O44": 3.99, "La23–O44": 3.55, "La23–O51": 4.16}, "largest_move_of_a_host_atom_angstrom": {"within 5 Å": 1.67, "beyond": 1.17}, "hirshfeld_spins": {"La23": 0.24, "La36": 0.23, "La34": 0.12, "La2": 0.07}, "hyperfine_couplings_MHz": [{"atom": "La23", "isotope": "La-139", "isotropic": 429.6, "principal_values": [395.8, 400.9, 492.2]}, {"atom": "La36", "isotope": "La-139", "isotropic": 316.0, "principal_values": [287.6, 292.0, 368.3]}, {"atom": "La34", "isotope": "La-139", "isotropic": 87.8, "principal_values": [78.6, 80.7, 104.2]}, {"atom": "O66", "isotope": "O-17", "isotropic": -40.0, "principal_values": [-52.4, -34.2, -33.5]}], "localised_orbitals": [{"eV": 2.93, "spin": "up", "filling": 1.0, "share_on_the_near_atoms": 0.77, "largest_shares": {"H211": 0.26, "La23": 0.18, "La36": 0.14, "La34": 0.07}}], "included_correction_for_periodic_images_eV": 0.0, "near_atoms_angstrom": {"H211": [0.0, 0.0, 0.0], "O66": [0.38, -0.78, -0.44], "La36": [-1.73, -0.12, -2.17], "O51": [0.18, -0.1, 2.78], "La18": [-0.08, -2.18, 1.86], "La7": [1.54, 2.42, -1.24], "O68": [2.37, 1.89, 0.87], "La2": [0.61, 2.19, 2.28], "O168": [-0.03, 1.55, -2.88], "La1": [1.73, -2.15, -1.88], "O79": [-0.17, 3.48, 0.34], "O38": [-2.4, -1.33, 2.28], "O44": [-2.8, -2.28, -1.06], "La23": [-3.59, 0.42, 1.09], "La8": [3.83, 0.12, 0.4], "O181": [1.42, -3.53, 0.71], "O184": [-0.34, -1.32, -3.69], "O70": [3.35, 1.22, -1.81], "O77": [3.17, -1.22, 2.39], "La29": [-1.67, -0.18, 4.24], "O57": [0.41, -3.98, -2.2], "O56": [0.35, -2.58, 4.19], "La13": [-3.25, -3.53, 1.17], "O46": [-3.66, -0.61, -3.27], "O37": [-1.46, -4.21, 2.63], "La6": [-2.02, -4.09, -2.45], "O197": [2.12, 4.62, -1.76], "O76": [-1.95, -5.05, -0.23], "O207": [-1.17, 4.65, -2.58], "La25": [-5.02, -2.04, -1.97], "O204": [-5.18, -2.24, 1.26], "O86": [5.4, 0.9, 1.97], "La33": [-5.22, 1.74, -2.4], "O39": [-3.91, 0.28, 4.56], "La3": [-1.9, -3.63, 4.89], "O83": [-1.69, -3.72, -4.96], "La10": [5.41, -1.22, 3.34], "O193": [4.19, -0.27, 5.09], "O67": [-2.06, -1.43, 6.28], "O41": [-4.47, -4.41, -2.61], "O49": [-4.18, -2.87, 4.66], "La12": [-4.37, -0.51, -5.35], "O166": [-2.98, 5.04, 5.08], "O81": [-0.11, 5.45, 5.91], "O156": [-1.69, -4.05, 7.25]}}}, {"charge": "−1", "formation_energy_eV": {"HSE06": 2.8, "HISS": 3.13, "r²SCAN": 2.12}, "in_HSE06": {"net_spin_moment_mu_B": 0, "atoms": [{"atom": "H211", "bonds_angstrom": {"La23": 2.413, "La36": 2.491, "La18": 2.675}, "bond_angles_degrees": [88.8, 99.3, 99.3], "iao_charge": -0.3}, {"atom": "La3", "bonds_angstrom": {"O37": 2.284, "O156": 2.412, "O56": 2.427, "O49": 2.559, "O67": 2.613, "O166": 2.719, "O81": 2.732}, "iao_charge": 1.07, "iao_charge_in_the_clean_stack": 1.1}, {"atom": "O38", "bonds_angstrom": {"La29": 2.316, "La23": 2.388, "La13": 2.585, "La18": 2.635}, "bond_angles_degrees": [86.6, 99.3, 101.0, 108.5, 108.9, 140.2], "iao_charge": -0.71, "iao_charge_in_the_clean_stack": -0.69}, {"atom": "La6", "bonds_angstrom": {"O207": 2.369, "O57": 2.376, "O76": 2.42, "O41": 2.524, "O83": 2.589, "O44": 2.595}, "iao_charge": 1.12, "iao_charge_in_the_clean_stack": 1.12}, {"atom": "O46", "bonds_angstrom": {"La12": 2.214, "La36": 2.353, "La25": 2.414}, "bond_angles_degrees": [104.8, 118.7, 130.2], "iao_charge": -0.69, "iao_charge_in_the_clean_stack": -0.71}, {"atom": "La10", "bonds_angstrom": {"O193": 2.337, "O204": 2.388, "O77": 2.444, "O86": 2.5, "O39": 2.52, "O49": 2.56}, "iao_charge": 1.04, "iao_charge_in_the_clean_stack": 1.05}, {"atom": "La13", "bonds_angstrom": {"O204": 2.322, "O37": 2.336, "O69": 2.413, "O76": 2.45, "O38": 2.585, "O44": 2.747}, "iao_charge": 1.07, "iao_charge_in_the_clean_stack": 1.11}, {"atom": "O41", "bonds_angstrom": {"La25": 2.395, "La6": 2.524, "La31": 2.547, "La27": 2.55}, "bond_angles_degrees": [89.1, 96.9, 103.1, 105.6, 114.1, 147.4], "iao_charge": -0.77, "iao_charge_in_the_clean_stack": -0.76}], "new_bonds_angstrom": {"La3–O81": 2.73, "La15–O51": 2.43, "La18–H211": 2.67, "La21–O56": 2.51, "La23–H211": 2.41, "La26–O47": 2.53, "La27–O41": 2.55, "La35–O80": 2.69, "La36–H211": 2.49}, "broken_bonds_angstrom": {"La3–O38": 3.7, "La6–O46": 3.27, "La10–O38": 3.19, "La13–O41": 4.08, "La14–O47": 4.05, "La18–O37": 3.64, "La18–O56": 3.93, "La23–O44": 3.32, "La23–O51": 4.2, "La29–O56": 3.33}, "largest_move_of_a_host_atom_angstrom": {"within 5 Å": 1.63, "beyond": 1.43}, "localised_orbitals": [{"eV": 0.07, "spin": "both", "filling": 1.0, "share_on_the_near_atoms": 0.72, "largest_shares": {"H211": 0.39, "O86": 0.1, "O66": 0.09, "O79": 0.08}}], "included_correction_for_periodic_images_eV": -0.02, "near_atoms_angstrom": {"O66": [0.78, -0.44, -0.84], "H211": [-1.34, 0.83, 0.19], "La18": [-0.27, -1.5, 0.93], "La36": [-1.54, -0.05, -2.13], "O51": [0.14, -0.16, 2.72], "O44": [-2.09, -2.0, -0.68], "La7": [1.46, 2.37, -1.17], "O68": [2.38, 1.94, 0.95], "La2": [0.56, 2.19, 2.28], "La1": [1.76, -2.16, -1.98], "O168": [-0.03, 1.73, -2.96], "O181": [1.32, -3.25, 0.53], "O79": [-0.2, 3.57, 0.32], "O38": [-2.53, -1.2, 2.25], "La23": [-3.61, 0.48, 0.94], "La8": [3.77, 0.15, 0.33], "O184": [-0.18, -1.24, -3.75], "O77": [3.21, -1.18, 2.29], "La29": [-1.71, -0.23, 4.18], "O57": [0.37, -4.03, -2.23], "O46": [-3.31, -1.06, -3.3], "La13": [-3.2, -3.52, 1.32], "La6": [-2.0, -3.92, -2.41], "O76": [-1.94, -4.95, -0.22], "O56": [0.46, -2.73, 4.59], "O37": [-1.57, -4.36, 2.77], "O207": [-1.48, 4.78, -2.66], "O86": [5.38, 0.9, 1.87], "O204": [-5.19, -2.33, 1.22], "La25": [-5.13, -2.02, -2.04], "O39": [-3.95, 0.26, 4.59], "La3": [-1.76, -3.65, 4.93], "O83": [-1.63, -3.68, -4.97], "La10": [5.45, -1.17, 3.27], "O193": [4.15, -0.33, 5.02], "O41": [-4.5, -4.29, -2.47], "La12": [-4.19, -0.57, -5.27], "O67": [-2.08, -1.44, 6.29], "O49": [-4.18, -2.87, 4.61], "La31": [4.53, 5.29, -1.72], "O69": [-4.25, -5.44, 2.34], "O166": [-3.04, 4.96, 5.13], "O81": [-0.15, 5.41, 5.96], "O156": [-1.69, -4.08, 7.3], "La27": [-4.91, -5.05, -4.87]}}, "higher_forms_without_the_electronic_search": {"HSE06": [{"eV_higher": 0.04, "net_spin_moment_mu_B": 0, "new_bonds_angstrom": {"La2–H211": 2.58, "La14–H211": 2.61, "La17–O47": 2.37, "La18–O77": 2.64, "La21–H211": 2.68, "La26–O47": 2.47, "La27–O41": 2.65, "La29–O75": 2.51}, "broken_bonds_angstrom": {"La4–O47": 4.32, "La10–O77": 3.38, "La13–O41": 3.9, "La14–O47": 4.98, "La17–O75": 3.17, "La18–O37": 3.61, "La18–O38": 3.32}}], "r²SCAN": [{"eV_higher": 0.04, "net_spin_moment_mu_B": 0, "new_bonds_angstrom": {"La2–H211": 2.58, "La4–H211": 2.8, "La14–H211": 2.6, "La17–O47": 2.39, "La18–O77": 2.79, "La21–H211": 2.67, "La26–O47": 2.46, "La27–O41": 2.72, "La29–O75": 2.53}, "broken_bonds_angstrom": {"La4–O47": 4.33, "La10–O77": 3.3, "La13–O41": 3.77, "La14–O47": 4.96, "La18–O37": 3.5}}, {"eV_higher": 0.32, "net_spin_moment_mu_B": 0, "new_bonds_angstrom": {"La2–H211": 2.71, "La11–O69": 2.49, "La13–O74": 2.54, "La14–O59": 2.7, "La15–O51": 2.47, "La15–O71": 2.77, "La21–O56": 2.57, "La23–O204": 2.54, "La23–H211": 2.48, "La34–H211": 2.72, "La35–O80": 2.86}, "broken_bonds_angstrom": {"La4–O69": 4.03, "La13–O38": 3.43, "La14–O47": 3.16, "La18–O66": 3.59, "La23–O51": 4.09, "La23–O74": 4.62, "La29–O56": 3.21}}, {"eV_higher": 0.37, "net_spin_moment_mu_B": 0, "new_bonds_angstrom": {"La5–O207": 3.04, "La23–H211": 2.28, "La26–O47": 2.55, "La27–O41": 2.59, "La34–H211": 2.36, "La36–H211": 2.3}, "broken_bonds_angstrom": {"La13–O41": 3.93, "La14–O47": 4.16}}, {"eV_higher": 0.88, "net_spin_moment_mu_B": 0, "new_bonds_angstrom": {"La4–H211": 2.59, "La11–O69": 2.51, "La13–O74": 2.42, "La14–O59": 2.97, "La15–O71": 2.62, "La23–O204": 2.81, "La23–H211": 2.73, "La24–O70": 2.85, "La25–O204": 2.79, "La30–H211": 2.63}, "broken_bonds_angstrom": {"La4–O69": 4.02, "La20–O86": 3.3, "La23–O74": 4.68, "La30–O158": 3.63}}, {"eV_higher": 0.95, "net_spin_moment_mu_B": 0, "new_bonds_angstrom": {"La5–O207": 3.06, "La6–O184": 2.76, "La18–O77": 2.53, "La18–H211": 2.41, "La23–H211": 2.38, "La25–O44": 2.31, "La26–O64": 2.78, "La27–O41": 2.34, "La33–O46": 2.8, "La36–H211": 2.34}, "broken_bonds_angstrom": {"La6–O46": 4.01, "La10–O77": 3.31, "La13–O41": 4.18, "La18–O37": 3.38, "La18–O38": 3.41, "La18–O44": 4.23, "La23–O44": 3.95, "La24–O184": 3.46, "La28–O64": 3.68, "Hf125–O164": 3.01}}, {"eV_higher": 1.31, "net_spin_moment_mu_B": 0, "new_bonds_angstrom": {"La23–H211": 2.29, "La26–O64": 2.72, "La29–H211": 2.32, "La30–H211": 2.34}, "broken_bonds_angstrom": {"La23–O44": 3.21, "La28–O64": 3.66, "La30–O158": 3.41}}, {"eV_higher": 1.7, "net_spin_moment_mu_B": 0, "new_bonds_angstrom": {"La2–H211": 2.4, "La4–H211": 2.21, "La14–H211": 2.49, "La18–O77": 2.85, "La34–H211": 2.63}, "broken_bonds_angstrom": {"La4–O47": 3.98, "La10–O77": 3.26, "La18–O37": 3.59}}, {"eV_higher": 2.21, "net_spin_moment_mu_B": 0, "new_bonds_angstrom": {"La3–O81": 2.8, "La4–O79": 2.51, "La5–O207": 2.75, "La7–O207": 2.65, "La8–O66": 2.91, "La14–O207": 2.66, "La15–O51": 2.43, "La18–H211": 2.7, "La21–O56": 2.62, "La23–O204": 3.07, "La24–O70": 2.56, "La25–O54": 2.99, "La26–O47": 2.46, "La27–O41": 2.57, "La35–O80": 2.8, "La36–H211": 2.7, "O66–H211": 1.03}, "broken_bonds_angstrom": {"La3–O38": 3.56, "La6–O207": 3.7, "La13–O41": 3.87, "La14–O47": 4.2, "La18–O56": 3.18, "La23–O44": 3.33, "La23–O51": 4.27, "La29–O56": 3.26}}]}}], "agreement_of_the_functionals": {"formation_energies_of_one_sign": "3 of 3"}, "run_times": ["r²SCAN relaxation in our DFT code, 21 runs (210 to 211 atoms): 86 to 1,391 s each on 16 vCPUs (AMD EPYC, AMD EPYC 9755, Intel Xeon, Intel Xeon 6975P-C).", "search of the defect's forms with the learned potential PET-MAD, 2 runs (211 atoms): 208 to 335 s each on 16 vCPUs (AMD EPYC).", "r²SCAN single point with a search for lower states in our DFT code, 4 runs (210 to 211 atoms): 349 to 1,238 s each on 16 vCPUs (AMD EPYC, AMD EPYC 9755, Intel Xeon).", "r²SCAN rough single points on the proposed forms in our DFT code, 6 runs (211 atoms): 185 to 542 s each on 16 vCPUs (AMD EPYC, Intel Xeon).", "relaxations with a learned potential, and not DFT, 6 runs (211 atoms): 10 to 25 s each on one shared H100.", "HSE06 relaxation in our DFT code, 2 runs (210 to 420 atoms): 26 to 34 s each on one H200.", "HSE06 single point with a search for lower states in our DFT code (210 atoms): 53 s on one H200.", "HSE06 relaxation in our DFT code, 4 runs (211 atoms): 1,296 to 1,964 s each on 16 vCPUs (AMD EPYC 9755, Intel Xeon 6975P-C).", "HSE06 relaxation in our DFT code (211 atoms): 1,565 s on 32 vCPUs (AMD EPYC).", "HSE06 single point with a search for lower states in our DFT code, 3 runs (211 atoms): 1,411 to 2,179 s each on 32 vCPUs (AMD EPYC).", "HISS single point with a search for lower states in our DFT code, 3 runs (211 atoms): 75 to 86 s each on one H100.", "HISS single point with a search for lower states in our DFT code (210 atoms): 81 s on one H200.", "TASK single point with a search for lower states in our DFT code, 3 runs (211 atoms): 16 to 18 s each on one H100.", "TASK single point with a search for lower states in our DFT code (210 atoms): 364 s on 16 vCPUs (AMD EPYC).", "HSE06 single point with a search for lower states in our DFT code, 3 runs (211 atoms): 55 to 105 s each on one H100.", "r²SCAN relaxation in our DFT code (210 atoms): 13 s on one H100.", "HSE06 relaxation in our DFT code, 3 runs (421 atoms): 72 to 180 s each on one H100."]}